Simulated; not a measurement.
{"formula": "Lu6WO12", "space_group": "R-3", "property": "point defect", "of": {"defect": "Cl on O's site", "site": ["O", "18f", 0.0338, 0.1836, 0.8852]}, "method": {"name": "HSE06 supercell at one k-point, with the atoms held where r²SCAN left them after a search in PBEsol, and corrected for its size", "program": "VASP 6.6.1, with our DFT code for the band gap and the permittivities, and pydefect 0.10.1 for the correction"}, "notes": ["Charges from +1 to −1 were calculated, in a supercell of 76 atoms whose images lie 9.6 Å apart. There, at one mean-value k-point, away from Γ, VASP relaxed eleven defect structures with PBEsol, and then, with r²SCAN, the best at each charge that the defect held. A relaxation stops, often at its first step in the second functional, once it is predicted to gain under 4 meV more in the first or 8 meV in the second, and that gain is counted. One that runs out of steps may have up to 50 meV left. The size correction (after Kumagai and Oba) uses a static permittivity of 18 to 27 by axis. Of two sites it is on the one that is lowest at a charge of +1, by 0.60 eV in PBEsol. Its other charges were started only there, and on another site its levels may differ.", "Only the nearest neighbours are listed, so longer bonds may be left out.", "In such a compound of W, HSE06's gap may be too wide as well as too narrow, and the levels' depths err with it.", "The remaining notes are on the crystal's structure and ground state.", "In a wide-gap oxide of Ti, V, Nb, Ta, Mo or W, the gap in r²SCAN is typically 0 to 15% below the measured edge of absorption, by our tests.", "With spin–orbit coupling a gap in r²SCAN is usually too narrow, so it needn't be nearer the real one than the gap without."], "caution": "Some of these results are doubtful; see the notes after them.", "values": {"host_band_gap_eV": 4.32, "stable_charges": [1, 0], "transition_levels": [{"charges": "+1/0", "above_valence_band_eV": 3.4, "below_conduction_band_eV": 0.92}]}, "structure": {"cell": {"a": 9.601, "c": 9.118}, "sites": [["Lu", "18f", 0.0395, 0.2535, 0.6422], ["W", "3a", 0, 0, 0], ["O", "18f", 0.0301, 0.2209, 0.3981], ["O", "18f", 0.0338, 0.1836, 0.8852]], "relaxed_in": "r²SCAN", "starting_structure": "a calculated one from the Alexandria database"}, "ground_state": {"method": "r²SCAN", "program": "our DFT code", "energy_above_hull_meV_per_atom": 0, "magnetic_order": "none"}, "notes_on_the_results": {"notes": ["VASP then ran HSE06 on two of the defect's structures and on the perfect cell, with the atoms held. Those are the states that were stable in r²SCAN or might become so, and the hybrid hasn't tested any other charge. The valence-band top is the perfect cell's highest level, moved by r²SCAN's step from its k-point to the true top, and the gap of 4.3 eV is HSE06's by our DFT code. These values leave out spin–orbit coupling, which narrows the ground state's gap by 0.24 eV.", "As the Fermi level rises through the gap, the defect's charge goes from +1 to 0. (+1/0) lies 3.40 eV above the valence-band top and 0.92 eV below the conduction-band bottom. No negative state was found to be stable in the gap.", "Counting from the valence-band top, the study from r²SCAN's energies, in the same gap, has (+1/0) at 3.51 eV.", "At a charge of +1, it has 1 W at 2.45 Å, 3 Lu at 2.52 to 2.71 Å and 7 O at 2.74 to 2.97 Å, where O had 1 W at 1.93 Å, 3 Lu at 2.31 to 2.68 Å and 7 O at 2.65 to 3.13 Å. At a charge of 0, with one unpaired electron and 85% of the atoms' spin on one W, it has 1 W at 2.42 Å, 3 Lu at 2.49 to 2.72 Å and 5 O at 2.76 to 2.94 Å, where O had 1 W at 1.93 Å, 3 Lu at 2.31 to 2.68 Å and 5 O at 2.65 to 3.13 Å.", "At a charge of −1 the extra electrons spread widely from each of the search's usual starting structures that settled in PBEsol, whose conduction band lies too low. So four distorted starting structures were relaxed again at a k-point where that band lies 0.07 eV higher. None gave a settled structure with those electrons localised in the gap. A DX centre isn't ruled out."], "on_the_method": {"known_error": "Twenty donors' levels were 0.13 eV from measured ones on average, but the eight deeper than 0.1 eV were 0.3 off and the worst 1.2."}}, "run_times": {"this_property": ["Our DFT code, r²SCAN single point (19 atoms, 54 k-points): 7 s on 4 vCPUs (AMD EPYC 9R45).", "Our DFT code, HSE06 single point with band energies (19 atoms, 3×3×3 k-mesh, bands at 4 k-points): 88 s on 16 vCPUs (AMD EPYC).", "Our DFT code, r²SCAN single point with band energies (19 atoms, 100 k-points, bands at 4 k-points): 15 s on 4 vCPUs (AMD EPYC).", "Our DFT code, r²SCAN DFPT Γ-point phonons, permittivity and Born charges with their ground state (19 atoms, 54 k-points, further k-points of its own for the field's response): 4.3 min on 4 vCPUs (Intel Xeon Platinum 8488C).", "pydefect, finite-size charge corrections, 12 runs: 1 to 3 s each on 4 vCPUs, summing to 25 s.", "Its runs, timed or not, include those on the perfect crystal, and the semilocal search for the defect's structures."]}}